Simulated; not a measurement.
{"title": "The residual resistivity of amorphous Ti36Al24O40", "composition, at.%": {"Ti": 35.7, "Al": 24.3, "O": 40.0}, "series": ["The residual resistivity of amorphous Ti–Al–O with Ti:Al about 3:2", "The residual resistivity of amorphous Ti–Al–O with about 40 at.% O"], "method": "The Kubo–Greenwood formula, summed by our own script on the levels and velocities of plane-wave PAW DFT in VASP 6.6.1, in r²SCAN, PBEsol and LDA, all on structures that PBEsol relaxed at 520 eV on 2×2×2 k-points. Each method has one self-consistent run on each cell, on 8 other inequivalent k-points, at 400 eV, with a Gaussian smearing of 0.1 eV and the PBE PAW datasets O, Al and Ti_pv. The runs have no spin, and no moments were tried. A periodic cell conducts perfectly by itself, so each one's conductivity, as a mean over directions, was summed with an added scattering rate η of 0.1 to 0.5 eV (a Lorentzian's half width), and fitted to 1/(ρ + aη) + cη. The result is the cells' mean ρ, and the extrapolation is our own. The atoms are at rest, so it leaves out phonons, as well as grain boundaries, surfaces, spin–orbit coupling and localisation beyond the cell.", "structures found by": "Three glasses of 140 atoms in a cube were quenched on the learned potential PET-MAD-XS, which has no spin, with every mass set to 40 u. Each random packing was held at 3200 K for 4 ps, cooled to 960 K at a fixed volume, in 20 ps, and then further at zero pressure. The learned potential PET-MAD relaxed its atoms, and PBEsol then relaxed those and its volume. That is a far faster quench than any real one, and a deposited film may be less dense, differently ordered, partly crystalline or of several phases.", "our tests": "We haven't tested the size of the glass's cell, or the speed of its quench.", "lab check": "This method missed its lab check on glasses. r²SCAN (or PBEsol, for one with moments) was off by a factor of 1.5 on average, where our limit for passing is 1.35, against the measured resistivities of 14 amorphous alloys of transition metals with Si, Al or N. It was too low for 12 of them, and sevenfold too low for the richest in Si. It also put two of Ti with Si in the wrong order, among three pairs that differ only in composition. All were of two elements, only one had N, and none had Cu, Ru, Rh, Ir, B, C, O or two transition metals.", "doubts": ["Some of these results are doubtful; see the notes after them."], "results": {"r²SCAN": {"the residual resistivity, in µΩ·cm": 417, "the same from each cell alone, µΩ·cm": [353, 404, 495], "the same from η of 0.2 to 0.6 eV, µΩ·cm": 405, "states at the Fermi level, per eV and atom": 0.43}, "PBEsol": {"the residual resistivity, in µΩ·cm": 382, "the same from each cell alone, µΩ·cm": [323, 373, 449], "the same from η of 0.2 to 0.6 eV, µΩ·cm": 370, "states at the Fermi level, per eV and atom": 0.5}, "LDA": {"the residual resistivity, in µΩ·cm": 376, "the same from each cell alone, µΩ·cm": [319, 367, 442], "the same from η of 0.2 to 0.6 eV, µΩ·cm": 365, "states at the Fermi level, per eV and atom": 0.51}}, "the methods' range, as % of their mean": 10, "each element's rough share of the states at the Fermi level within the atoms' spheres, in r²SCAN, %": {"Ti": 91, "Al": 3, "O": 6}, "the relaxed cells, in PBEsol": {"density, g/cm³": 3.84, "shortest and typical distance from an atom of the first element to the nearest of the second, Å": {"Al–Al": [2.46, 2.65], "Al–Ti": [2.5, 2.71], "Al–O": [1.72, 2.57], "Ti–Ti": [2.54, 2.78], "Ti–O": [1.78, 1.97], "O–O": [2.33, 2.54]}}, "the first cell": {"vectors, Å": [[12.18, 0.0, 0.0], [0.0, 12.18, 0.0], [0.0, 0.0, 12.18]], "atoms, Å": [["O", 11.92, 11.7, 8.89], ["O", 2.98, 5.24, 1.69], ["O", 4.15, 7.74, 2.31], ["O", 6.59, 9.57, 8.9], ["O", 9.09, 9.64, 4.13], ["O", 8.48, 0.33, 10.48], ["O", 5.85, 11.02, 2.44], ["O", 6.47, 0.57, 4.36], ["O", 10.19, 2.28, 9.17], ["O", 10.7, 5.64, 7.17], ["O", 5.13, 1.82, 1.25], ["O", 6.47, 8.73, 1.54], ["O", 5.09, 11.64, 6.17], ["O", 8.92, 1.9, 5.7], ["O", 7.2, 0.02, 0.5], ["O", 1.65, 1.78, 4.56], ["O", 2.38, 1.26, 1.72], ["O", 11.09, 4.79, 4.7], ["O", 11.15, 2.12, 3.73], ["O", 6.67, 11.91, 8.33], ["O", 9.07, 9.26, 8.68], ["O", 7.8, 7.58, 7.14], ["O", 8.41, 10.74, 1.97], ["O", 1.07, 11.4, 2.82], ["O", 12.18, 4.11, 9.46], ["O", 7.72, 2.15, 8.14], ["O", 10.85, 11.45, 11.83], ["O", 10.99, 11.58, 4.45], ["O", 11.01, 10.27, 2.06], ["O", 11.17, 1.21, 6.47], ["O", 2.58, 3.49, 11.89], ["O", 12.03, 1.56, 10.83], ["O", 9.43, 11.96, 8.17], ["O", 9.36, 9.2, 12.09], ["O", 3.27, 10.45, 3.99], ["O", 7.56, 2.02, 2.35], ["O", 12.1, 1.04, 1.3], ["O", 4.9, 11.79, 11.78], ["O", 7.78, 7.5, 3.51], ["O", 8.15, 5.0, 6.54], ["O", 10.33, 9.17, 6.43], ["O", 4.05, 0.59, 3.67], ["O", 2.41, 0.95, 11.16], ["O", 0.8, 3.44, 6.37], ["O", 1.11, 10.73, 0.12], ["O", 7.11, 2.54, 11.83], ["O", 5.22, 1.8, 10.41], ["O", 5.65, 9.21, 11.52], ["O", 1.23, 11.49, 5.83], ["O", 9.0, 0.4, 3.59], ["O", 9.55, 7.03, 5.41], ["O", 12.16, 9.11, 4.47], ["O", 3.39, 10.3, 1.07], ["O", 10.47, 7.57, 3.03], ["O", 7.82, 4.19, 9.62], ["O", 9.39, 6.78, 9.2], ["Al", 11.87, 4.06, 1.13], ["Al", 4.34, 4.81, 2.88], ["Al", 5.62, 8.73, 5.52], ["Al", 10.85, 6.03, 12.09], ["Al", 4.48, 3.45, 7.42], ["Al", 0.93, 8.26, 3.05], ["Al", 5.91, 1.11, 11.97], ["Al", 2.25, 9.18, 9.79], ["Al", 0.09, 8.44, 8.5], ["Al", 2.02, 6.24, 4.4], ["Al", 10.32, 8.51, 4.69], ["Al", 6.73, 5.75, 0.54], ["Al", 9.78, 10.98, 3.2], ["Al", 0.39, 10.89, 4.39], ["Al", 1.11, 8.21, 5.9], ["Al", 3.12, 1.29, 7.74], ["Al", 5.56, 3.83, 4.98], ["Al", 7.63, 4.66, 3.57], ["Al", 5.4, 6.61, 7.75], ["Al", 0.33, 7.63, 11.08], ["Al", 5.68, 10.57, 7.56], ["Al", 5.8, 6.46, 10.47], ["Al", 9.17, 4.0, 0.61], ["Al", 10.28, 1.01, 4.83], ["Al", 2.97, 5.65, 6.86], ["Al", 3.47, 11.12, 8.83], ["Al", 1.72, 4.3, 2.64], ["Al", 4.67, 6.34, 5.12], ["Al", 1.99, 9.15, 0.58], ["Al", 3.76, 4.96, 9.44], ["Al", 12.03, 11.46, 1.18], ["Al", 3.02, 7.02, 11.03], ["Al", 1.65, 6.5, 8.76], ["Al", 9.66, 5.23, 5.66], ["Ti", 6.35, 3.32, 1.57], ["Ti", 6.08, 10.57, 0.6], ["Ti", 11.24, 5.88, 9.14], ["Ti", 7.35, 0.16, 2.56], ["Ti", 0.89, 1.42, 6.28], ["Ti", 12.15, 10.44, 10.57], ["Ti", 1.13, 10.8, 7.72], ["Ti", 10.65, 8.43, 1.17], ["Ti", 4.95, 8.9, 9.76], ["Ti", 10.48, 0.37, 10.11], ["Ti", 8.83, 11.16, 11.96], ["Ti", 3.5, 8.52, 3.87], ["Ti", 3.39, 2.52, 10.34], ["Ti", 2.56, 3.53, 5.11], ["Ti", 3.84, 2.17, 2.62], ["Ti", 1.64, 6.62, 1.18], ["Ti", 7.12, 4.06, 7.79], ["Ti", 4.01, 4.87, 0.0], ["Ti", 3.32, 8.55, 7.36], ["Ti", 3.06, 11.35, 11.51], ["Ti", 10.21, 3.71, 3.26], ["Ti", 11.0, 3.27, 10.78], ["Ti", 5.91, 1.47, 8.6], ["Ti", 7.38, 9.4, 3.19], ["Ti", 6.04, 3.71, 10.6], ["Ti", 0.72, 1.93, 2.87], ["Ti", 9.5, 1.56, 7.56], ["Ti", 5.24, 11.14, 4.25], ["Ti", 7.6, 7.89, 9.03], ["Ti", 3.24, 10.88, 5.98], ["Ti", 8.59, 5.64, 10.62], ["Ti", 11.66, 5.95, 3.11], ["Ti", 1.17, 2.02, 0.13], ["Ti", 1.17, 0.81, 9.57], ["Ti", 10.57, 10.34, 8.01], ["Ti", 5.98, 6.97, 2.85], ["Ti", 4.78, 7.9, 0.53], ["Ti", 9.73, 7.58, 7.34], ["Ti", 7.58, 8.33, 12.03], ["Ti", 0.28, 5.29, 6.24], ["Ti", 7.56, 2.12, 4.33], ["Ti", 1.53, 3.66, 8.27], ["Ti", 1.31, 4.77, 10.95], ["Ti", 8.07, 10.89, 9.29], ["Ti", 4.84, 1.35, 5.39], ["Ti", 7.46, 6.76, 5.35], ["Ti", 8.41, 2.36, 10.26], ["Ti", 8.93, 6.45, 2.16], ["Ti", 2.96, 11.64, 2.45], ["Ti", 10.02, 8.48, 10.33]]}, "notes_on_the_results": {"doubts": ["Above about 300 µΩ·cm, localisation and the functionals' too small gaps matter, so the true value may be far higher.", "Its elements have begun to part, on the scale of the whole cell, so the value may depend on the cell's size.", "A relaxation stopped early, with forces of up to 0.27 eV/Å and pressures of up to 0.2 GPa."]}, "run_times": ["melting and quenching, on the learned potential PET-MAD-XS, 3 runs (140 atoms): 1,721 to 1,748 s each on 4 vCPUs (AMD EPYC).", "relaxations with the learned potential PET-MAD, and not DFT, 3 runs (140 atoms): 35 to 70 s each on 4 vCPUs (AMD EPYC).", "PBEsol relaxation, in VASP, 6 runs (140 atoms): 2,036 to 3,592 s each on 32 vCPUs (AMD EPYC, Intel Xeon).", "r²SCAN single point with optical matrix elements, in VASP, 3 runs (140 atoms): 843 to 1,442 s each on 32 vCPUs (AMD EPYC).", "PBEsol single point with optical matrix elements, in VASP, 3 runs (140 atoms): 642 to 1,040 s each on 32 vCPUs (AMD EPYC, Intel Xeon).", "LDA single point with optical matrix elements, in VASP, 3 runs (140 atoms): 644 to 1,368 s each on 32 vCPUs (AMD EPYC, Intel Xeon)."]}